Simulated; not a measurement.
{"material": "amorphous Zr₁O₁.₇₁N₀.₁₉ on GaAs", "family": "amorphous insulators on silicon, germanium and other cubic channels", "design": {"channel": "GaAs", "host": "Zr", "guest": null, "share": 0.5, "nitrogen": 0.1}, "what": "one periodic stack of amorphous Zr₁O₁.₇₁N₀.₁₉ and GaAs(001), with two interfaces", "formula": "Ga48Zr44As40N10O85", "method": "A stack is periodic, with two abrupt interfaces on GaAs(001), and has no native oxide, interlayer, hydrogen or fixed charge. Both of the channel's faces end in Ga. The insulator has just enough extra anions to take the electrons of the faces' cut bonds. The insulator was melted and quenched between the faces by the learned potential PET-MAD, with every mass set to 25 u, under restraints that keep the channel whole, its back bonds free of anions, the anions apart and the film unpolarised. Then r²SCAN relaxed it for up to about eight steps at one k-point, with the channel's inner planes held, and lined up the two sides by the potentials at their atoms. The insulator's edges are medians over 6 cells of the glass alone, which PET-MAD quenched and r²SCAN relaxed. They are from PBE0 with 1/ε∞ of exact exchange, in one snapshot of PET-MAD's zero-point and 300 K vibrations. The channel's edges are HSE06's at r²SCAN's lattice, with the valence edge raised as spin–orbit coupling raises r²SCAN's. The code is our DFT code, but for the channel's lattice and spin–orbit shift and the glass's ε∞, which are VASP's.", "check_against_measurements": {"summary": "This method failed its check, against internal photoemission from one group on 12 channels and photoemission from seven groups on silicon. Between channels, a change in the insulator's conduction edge over the channel's valence edge was 0.68 eV off (root mean square), where 0.5 was allowed and predicting no change gives 0.70. A change of insulator was 0.69 eV off for electrons, against 0.64, and 0.87 for holes, against 0.92. Without silica, both were about twice as far off as predicting no change. Against internal photoemission, the conduction edges of insulators other than silica lay 0.5 eV too low on silicon, on average, and 0.5 eV too high on germanium. Barriers for holes were 0.7 eV too high on average, and Al₂O₃'s and HfO₂'s on silicon 0.9 to 2.3 eV too high. Nine of the alloy channels weren't compared, SiGe among them. The channel's gap, which the barrier for electrons subtracts, is unchecked, as are the density, the permittivity and the bonds.", "properties": {}}, "caveats": ["The potential feels no long-range field, and it sets where the ions near the interface end up, and so the interface's dipole. Melting eight pairs again in r²SCAN moved their mean barriers by up to 0.7 eV, and the standard errors leave that out.", "A stack has a gap if r²SCAN gives it over 0.3 eV at its one k-point. The others are averaged in, and the mean is unsound if they are the majority.", "By our own rule, a cell is partly crystallised if its cations' strongest Bragg peak is over half a perfect crystal's. Glassy ones have 0.15 to 0.4 of it, and some lie between.", "The hybrid's gaps of these glasses can miss those of real films by about 2 eV either way. Silica's is 9.9 eV against a measured 8.9 (Afanas'ev and Stesmans, 2000)."], "this_stack": {"electron_barrier_ev": 1.151, "hole_barrier_ev": 2.355, "r2scan_gap_at_one_k_point_ev": 1.722}, "mean_of_all_stacks": {"electron_barrier_ev": 1.154, "hole_barrier_ev": 2.352, "percent_with_a_gap": 100.0}, "partly_crystallised": false, "strongest_bragg_peak_of_the_cations": 0.36, "mean_atom_of_the_channel_faces": {"bonds_to_insulator_anions": 2.0, "bonds_to_insulator_cations": 0.0, "bonds_along_the_face": 0.0, "share_with_under_four_bonds": 0.062}, "largest_force_left_ev_angstrom": 0.148, "quench_ps": 13.8, "structure_from_learned_potential": {"lattice_angstrom": [[11.336, 0.0, 0.0], [0.0, 11.336, 0.0], [0.0, 0.0, 30.664]], "sites_fractional": [["Ga", 0.0206, 0.0129, 0.4674], ["Ga", 0.2386, 0.2224, 0.4572], ["Ga", 0.9625, 0.4532, 0.4751], ["Ga", 0.2687, 0.7688, 0.4622], ["Ga", 0.5357, 0.0393, 0.4627], ["Ga", 0.7628, 0.2551, 0.4688], ["Ga", 0.5108, 0.5008, 0.4546], ["Ga", 0.7385, 0.7101, 0.4676], ["As", 0.117, 0.3718, 0.4219], ["As", 0.386, 0.1244, 0.4137], ["As", 0.1294, 0.8802, 0.4171], ["As", 0.3679, 0.621, 0.4164], ["As", 0.6351, 0.3669, 0.4151], ["As", 0.8811, 0.1256, 0.4202], ["As", 0.6361, 0.8747, 0.4239], ["As", 0.8817, 0.6105, 0.4213], ["Ga", 0.9987, 0.2495, 0.3713], ["Ga", 0.2513, 0.9994, 0.3689], ["Ga", 0.0021, 0.7493, 0.3724], ["Ga", 0.2436, 0.4966, 0.3711], ["Ga", 0.5042, 0.2534, 0.3681], ["Ga", 0.7547, 0.9997, 0.3729], ["Ga", 0.5008, 0.7515, 0.3728], ["Ga", 0.7524, 0.5012, 0.3701], ["As", 0.125, 0.125, 0.3235], ["As", 0.375, 0.375, 0.3235], ["As", 0.125, 0.625, 0.3235], ["As", 0.375, 0.875, 0.3235], ["As", 0.625, 0.125, 0.3235], ["As", 0.875, 0.375, 0.3235], ["As", 0.625, 0.625, 0.3235], ["As", 0.875, 0.875, 0.3235], ["Ga", 0.0, 0.0, 0.2773], ["Ga", 0.25, 0.25, 0.2773], ["Ga", 0.0, 0.5, 0.2773], ["Ga", 0.25, 0.75, 0.2773], ["Ga", 0.5, 0.0, 0.2773], ["Ga", 0.75, 0.25, 0.2773], ["Ga", 0.5, 0.5, 0.2773], ["Ga", 0.75, 0.75, 0.2773], ["As", 0.125, 0.375, 0.2311], ["As", 0.375, 0.125, 0.2311], ["As", 0.125, 0.875, 0.2311], ["As", 0.375, 0.625, 0.2311], ["As", 0.625, 0.375, 0.2311], ["As", 0.875, 0.125, 0.2311], ["As", 0.625, 0.875, 0.2311], ["As", 0.875, 0.625, 0.2311], ["Ga", 0.0, 0.25, 0.1848], ["Ga", 0.25, 0.0, 0.1848], ["Ga", 0.0, 0.75, 0.1848], ["Ga", 0.25, 0.5, 0.1848], ["Ga", 0.5, 0.25, 0.1848], ["Ga", 0.75, 0.0, 0.1848], ["Ga", 0.5, 0.75, 0.1848], ["Ga", 0.75, 0.5, 0.1848], ["As", 0.125, 0.125, 0.1386], ["As", 0.375, 0.375, 0.1386], ["As", 0.125, 0.625, 0.1386], ["As", 0.375, 0.875, 0.1386], ["As", 0.625, 0.125, 0.1386], ["As", 0.875, 0.375, 0.1386], ["As", 0.625, 0.625, 0.1386], ["As", 0.875, 0.875, 0.1386], ["Ga", 0.0052, 0.9961, 0.0916], ["Ga", 0.2502, 0.2528, 0.0915], ["Ga", 0.9954, 0.5054, 0.0917], ["Ga", 0.2576, 0.7471, 0.0902], ["Ga", 0.4922, 0.0053, 0.0924], ["Ga", 0.7474, 0.2563, 0.0901], ["Ga", 0.5062, 0.4964, 0.0906], ["Ga", 0.7457, 0.7536, 0.0919], ["As", 0.1263, 0.3842, 0.0469], ["As", 0.3823, 0.1373, 0.0427], ["As", 0.1504, 0.8829, 0.0423], ["As", 0.389, 0.6206, 0.0415], ["As", 0.6283, 0.39, 0.0372], ["As", 0.8867, 0.1352, 0.0491], ["As", 0.6107, 0.8782, 0.0464], ["As", 0.8735, 0.6362, 0.0434], ["Ga", 0.0261, 0.2541, 0.9938], ["Ga", 0.2339, 0.0571, 0.992], ["Ga", 0.0155, 0.763, 0.0012], ["Ga", 0.2773, 0.4774, 0.9969], ["Ga", 0.4974, 0.2637, 0.9887], ["Ga", 0.7532, 0.006, 0.0126], ["Ga", 0.5256, 0.7298, 0.9921], ["Ga", 0.7337, 0.5519, 0.9863], ["O", 0.9481, 0.7404, 0.8134], ["O", 0.0986, 0.3719, 0.9516], ["O", 0.9893, 0.4282, 0.6016], ["O", 0.9764, 0.6658, 0.6998], ["O", 0.9304, 0.9119, 0.6963], ["O", 0.4938, 0.2361, 0.582], ["O", 0.591, 0.5658, 0.8744], ["Zr", 0.1634, 0.6361, 0.5507], ["O", 0.5072, 0.6247, 0.7531], ["O", 0.3521, 0.0045, 0.8139], ["O", 0.233, 0.837, 0.8882], ["Zr", 0.7553, 0.2893, 0.9259], ["Zr", 0.4106, 0.6273, 0.6199], ["O", 0.1273, 0.6405, 0.8667], ["O", 0.1412, 0.7513, 0.6566], ["O", 0.1673, 0.7564, 0.5081], ["Zr", 0.2271, 0.2626, 0.7254], ["O", 0.248, 0.5177, 0.6031], ["O", 0.7397, 0.3333, 0.861], ["O", 0.3384, 0.5342, 0.8448], ["Zr", 0.893, 0.6323, 0.7561], ["Zr", 0.5012, 0.0262, 0.7005], ["Zr", 0.594, 0.1145, 0.5574], ["Zr", 0.9599, 0.7874, 0.6464], ["O", 0.9834, 0.6665, 0.9508], ["O", 0.5809, 0.4141, 0.6887], ["O", 0.619, 0.0936, 0.84], ["Zr", 0.0921, 0.1171, 0.8191], ["O", 0.6134, 0.8067, 0.8199], ["Zr", 0.7812, 0.9517, 0.7338], ["O", 0.5015, 0.4427, 0.5127], ["O", 0.305, 0.7547, 0.5871], ["O", 0.5761, 0.9477, 0.5866], ["N", 0.0251, 0.1779, 0.5644], ["O", 0.2388, 0.5678, 0.9448], ["O", 0.535, 0.7183, 0.5727], ["Zr", 0.7684, 0.1772, 0.6598], ["Zr", 0.7948, 0.8282, 0.8291], ["Zr", 0.7736, 0.1802, 0.8193], ["O", 0.9447, 0.9675, 0.5171], ["Zr", 0.2539, 0.9591, 0.7507], ["Zr", 0.1993, 0.1469, 0.552], ["Zr", 0.4422, 0.7398, 0.7123], ["O", 0.4137, 0.8925, 0.6627], ["O", 0.1267, 0.9286, 0.8029], ["O", 0.6167, 0.0323, 0.7533], ["O", 0.9163, 0.8776, 0.8811], ["Zr", 0.2365, 0.2675, 0.9216], ["O", 0.8045, 0.6754, 0.6321], ["Zr", 0.1454, 0.3875, 0.6342], ["Zr", 0.231, 0.896, 0.6344], ["O", 0.4312, 0.7292, 0.8524], ["Zr", 0.0744, 0.4852, 0.8202], ["N", 0.129, 0.1245, 0.7533], ["N", 0.4897, 0.4747, 0.5998], ["O", 0.9242, 0.1182, 0.6394], ["O", 0.8178, 0.9935, 0.8005], ["O", 0.8234, 0.8871, 0.6093], ["Zr", 0.928, 0.0149, 0.5782], ["Zr", 0.0712, 0.8281, 0.8526], ["Zr", 0.5256, 0.9619, 0.8092], ["O", 0.4455, 0.898, 0.7481], ["N", 0.6051, 0.201, 0.9465], ["O", 0.1959, 0.3582, 0.7845], ["O", 0.1517, 0.1029, 0.4872], ["N", 0.7668, 0.9777, 0.9545], ["Zr", 0.953, 0.0497, 0.9296], ["O", 0.3981, 0.82, 0.4938], ["Zr", 0.6594, 0.8192, 0.6252], ["O", 0.6074, 0.6167, 0.4799], ["O", 0.481, 0.9583, 0.8846], ["O", 0.1114, 0.2388, 0.6752], ["Zr", 0.6054, 0.5661, 0.5453], ["N", 0.569, 0.6766, 0.6591], ["Zr", 0.3532, 0.4016, 0.5516], ["O", 0.766, 0.5341, 0.7165], ["O", 0.0814, 0.0161, 0.8794], ["Zr", 0.1624, 0.6391, 0.709], ["Zr", 0.0656, 0.5265, 0.9221], ["Zr", 0.8929, 0.2938, 0.5726], ["O", 0.0569, 0.9275, 0.6115], ["O", 0.272, 0.5249, 0.5192], ["O", 0.1566, 0.4629, 0.693], ["O", 0.7331, 0.4979, 0.5851], ["O", 0.6966, 0.8755, 0.8905], ["O", 0.3174, 0.0917, 0.936], ["Zr", 0.5811, 0.7362, 0.8938], ["Zr", 0.8238, 0.8031, 0.9351], ["O", 0.7831, 0.6847, 0.8782], ["Zr", 0.695, 0.5339, 0.6551], ["O", 0.2987, 0.2622, 0.5121], ["O", 0.7764, 0.4642, 0.9372], ["O", 0.1716, 0.3961, 0.8717], ["O", 0.9032, 0.4911, 0.7989], ["Zr", 0.3337, 0.3575, 0.834], ["O", 0.4388, 0.7301, 0.9377], ["O", 0.2334, 0.1749, 0.8554], ["O", 0.4712, 0.0299, 0.5186], ["O", 0.9001, 0.2238, 0.9541], ["O", 0.971, 0.8909, 0.9646], ["N", 0.6708, 0.6968, 0.9614], ["O", 0.7866, 0.7823, 0.7589], ["O", 0.2851, 0.9976, 0.578], ["O", 0.4815, 0.4086, 0.7946], ["O", 0.0146, 0.6903, 0.5899], ["Zr", 0.4201, 0.8753, 0.5518], ["O", 0.0888, 0.5972, 0.7696], ["O", 0.6857, 0.5468, 0.8005], ["O", 0.664, 0.9247, 0.6797], ["O", 0.6489, 0.1486, 0.4934], ["O", 0.3465, 0.3394, 0.9731], ["O", 0.9545, 0.4815, 0.8753], ["O", 0.0129, 0.5487, 0.5222], ["O", 0.3896, 0.3057, 0.8895], ["Zr", 0.8862, 0.5897, 0.5676], ["O", 0.7714, 0.6764, 0.5292], ["Zr", 0.6377, 0.4288, 0.7529], ["O", 0.3352, 0.6276, 0.6796], ["Zr", 0.4996, 0.5871, 0.8165], ["Zr", 0.6365, 0.0484, 0.9084], ["Zr", 0.3033, 0.6687, 0.8926], ["O", 0.3401, 0.318, 0.6745], ["N", 0.1823, 0.9777, 0.6892], ["Zr", 0.307, 0.003, 0.8796], ["Zr", 0.7781, 0.5108, 0.8572], ["O", 0.58, 0.1628, 0.6635], ["O", 0.7659, 0.1474, 0.5813], ["O", 0.2638, 0.7704, 0.7394], ["O", 0.8003, 0.1245, 0.8891], ["O", 0.9493, 0.2097, 0.8236], ["O", 0.2478, 0.2861, 0.5921], ["O", 0.3626, 0.1179, 0.727], ["N", 0.1069, 0.1316, 0.9644], ["Zr", 0.4862, 0.3199, 0.643], ["N", 0.855, 0.3529, 0.5081], ["Zr", 0.0318, 0.0752, 0.6938], ["O", 0.713, 0.2857, 0.7707], ["O", 0.8424, 0.1203, 0.7176], ["O", 0.7819, 0.3379, 0.643]]}, "structure_after_r2scan": {"lattice_angstrom": [[11.336, 0.0, 0.0], [0.0, 11.336, 0.0], [0.0, 0.0, 30.664]], "sites_fractional": [["Ga", 0.0177, 0.0093, 0.4669], ["Ga", 0.2357, 0.2198, 0.4561], ["Ga", 0.9581, 0.4511, 0.4743], ["Ga", 0.2649, 0.7643, 0.4619], ["Ga", 0.5316, 0.0376, 0.4623], ["Ga", 0.758, 0.2534, 0.4683], ["Ga", 0.5058, 0.4996, 0.4542], ["Ga", 0.7337, 0.7064, 0.4677], ["As", 0.1144, 0.3702, 0.4218], ["As", 0.384, 0.1229, 0.4129], ["As", 0.1271, 0.8775, 0.4167], ["As", 0.365, 0.6192, 0.4157], ["As", 0.6321, 0.3667, 0.4151], ["As", 0.8785, 0.1241, 0.4203], ["As", 0.6335, 0.8731, 0.4241], ["As", 0.8787, 0.6094, 0.4212], ["Ga", 0.9972, 0.2479, 0.3713], ["Ga", 0.2495, 0.9977, 0.3689], ["Ga", 0.9999, 0.7471, 0.3723], ["Ga", 0.2411, 0.4939, 0.3709], ["Ga", 0.503, 0.2524, 0.368], ["Ga", 0.753, 0.9981, 0.373], ["Ga", 0.4997, 0.7505, 0.373], ["Ga", 0.7511, 0.5, 0.3701], ["As", 0.125, 0.125, 0.3235], ["As", 0.375, 0.375, 0.3235], ["As", 0.125, 0.625, 0.3235], ["As", 0.375, 0.875, 0.3235], ["As", 0.625, 0.125, 0.3235], ["As", 0.875, 0.375, 0.3235], ["As", 0.625, 0.625, 0.3235], ["As", 0.875, 0.875, 0.3235], ["Ga", 0.0, 0.0, 0.2773], ["Ga", 0.25, 0.25, 0.2773], ["Ga", 0.0, 0.5, 0.2773], ["Ga", 0.25, 0.75, 0.2773], ["Ga", 0.5, 0.0, 0.2773], ["Ga", 0.75, 0.25, 0.2773], ["Ga", 0.5, 0.5, 0.2773], ["Ga", 0.75, 0.75, 0.2773], ["As", 0.125, 0.375, 0.2311], ["As", 0.375, 0.125, 0.2311], ["As", 0.125, 0.875, 0.2311], ["As", 0.375, 0.625, 0.2311], ["As", 0.625, 0.375, 0.2311], ["As", 0.875, 0.125, 0.2311], ["As", 0.625, 0.875, 0.2311], ["As", 0.875, 0.625, 0.2311], ["Ga", 0.0, 0.25, 0.1848], ["Ga", 0.25, 0.0, 0.1848], ["Ga", 0.0, 0.75, 0.1848], ["Ga", 0.25, 0.5, 0.1848], ["Ga", 0.5, 0.25, 0.1848], ["Ga", 0.75, 0.0, 0.1848], ["Ga", 0.5, 0.75, 0.1848], ["Ga", 0.75, 0.5, 0.1848], ["As", 0.125, 0.125, 0.1386], ["As", 0.375, 0.375, 0.1386], ["As", 0.125, 0.625, 0.1386], ["As", 0.375, 0.875, 0.1386], ["As", 0.625, 0.125, 0.1386], ["As", 0.875, 0.375, 0.1386], ["As", 0.625, 0.625, 0.1386], ["As", 0.875, 0.875, 0.1386], ["Ga", 0.0042, 0.996, 0.0916], ["Ga", 0.2489, 0.2534, 0.0916], ["Ga", 0.9947, 0.5054, 0.0917], ["Ga", 0.2566, 0.7476, 0.0902], ["Ga", 0.491, 0.0056, 0.0921], ["Ga", 0.745, 0.2573, 0.0903], ["Ga", 0.5045, 0.4966, 0.0905], ["Ga", 0.745, 0.753, 0.0916], ["As", 0.1215, 0.3808, 0.0466], ["As", 0.3749, 0.1336, 0.0424], ["As", 0.1466, 0.8817, 0.0414], ["As", 0.3835, 0.6186, 0.0418], ["As", 0.624, 0.3871, 0.0365], ["As", 0.8827, 0.1342, 0.0492], ["As", 0.6074, 0.8758, 0.0461], ["As", 0.87, 0.6327, 0.0429], ["Ga", 0.0162, 0.2485, 0.9941], ["Ga", 0.2251, 0.0515, 0.9915], ["Ga", 0.0098, 0.7602, 0.0008], ["Ga", 0.2705, 0.4752, 0.9974], ["Ga", 0.4882, 0.2589, 0.9887], ["Ga", 0.7483, 0.0059, 0.0121], ["Ga", 0.52, 0.7262, 0.9925], ["Ga", 0.728, 0.5479, 0.9861], ["O", 0.937, 0.7335, 0.8139], ["O", 0.0861, 0.3665, 0.9516], ["O", 0.9819, 0.4196, 0.6007], ["O", 0.9658, 0.6643, 0.7004], ["O", 0.9199, 0.9086, 0.6951], ["O", 0.4889, 0.2337, 0.5816], ["O", 0.5829, 0.5591, 0.8748], ["Zr", 0.1575, 0.6322, 0.5506], ["O", 0.4944, 0.618, 0.7533], ["O", 0.3403, 0.9989, 0.8141], ["O", 0.2249, 0.8313, 0.8876], ["Zr", 0.7453, 0.284, 0.9264], ["Zr", 0.4023, 0.6235, 0.6202], ["O", 0.1194, 0.6343, 0.8667], ["O", 0.131, 0.7469, 0.6564], ["O", 0.1628, 0.7516, 0.5074], ["Zr", 0.2208, 0.2531, 0.726], ["O", 0.2397, 0.513, 0.6019], ["O", 0.7296, 0.3284, 0.8613], ["O", 0.3305, 0.5292, 0.846], ["Zr", 0.8817, 0.6266, 0.7563], ["Zr", 0.4917, 0.0217, 0.7007], ["Zr", 0.587, 0.1112, 0.5566], ["Zr", 0.9502, 0.7814, 0.6463], ["O", 0.9727, 0.6626, 0.9501], ["O", 0.5677, 0.412, 0.689], ["O", 0.6106, 0.0865, 0.8396], ["Zr", 0.0815, 0.1108, 0.8194], ["O", 0.6039, 0.8023, 0.8199], ["Zr", 0.772, 0.948, 0.7337], ["O", 0.4951, 0.4409, 0.512], ["O", 0.2972, 0.7504, 0.5867], ["O", 0.5687, 0.944, 0.5855], ["N", 0.021, 0.1706, 0.5624], ["O", 0.2291, 0.5635, 0.9454], ["O", 0.528, 0.7146, 0.5725], ["Zr", 0.7574, 0.1726, 0.6586], ["Zr", 0.7852, 0.8249, 0.8291], ["Zr", 0.7633, 0.1771, 0.8198], ["O", 0.9417, 0.9609, 0.5163], ["Zr", 0.2421, 0.9522, 0.7509], ["Zr", 0.1961, 0.1417, 0.5506], ["Zr", 0.4326, 0.7344, 0.7129], ["O", 0.4046, 0.89, 0.6629], ["O", 0.1146, 0.9203, 0.8022], ["O", 0.6068, 0.0244, 0.7534], ["O", 0.907, 0.8728, 0.8811], ["Zr", 0.2263, 0.2634, 0.9226], ["O", 0.7938, 0.6724, 0.6333], ["Zr", 0.14, 0.3803, 0.6339], ["Zr", 0.2225, 0.8908, 0.6341], ["O", 0.424, 0.7235, 0.8533], ["Zr", 0.0634, 0.4781, 0.8204], ["N", 0.1182, 0.1156, 0.7531], ["N", 0.4811, 0.4716, 0.5994], ["O", 0.9159, 0.1189, 0.6377], ["O", 0.8104, 0.9895, 0.8], ["O", 0.8148, 0.8829, 0.6084], ["Zr", 0.9217, 0.007, 0.5774], ["Zr", 0.0617, 0.8206, 0.8525], ["Zr", 0.5138, 0.9559, 0.8098], ["O", 0.4338, 0.8933, 0.7483], ["N", 0.5963, 0.193, 0.9473], ["O", 0.1895, 0.3501, 0.7842], ["O", 0.1491, 0.0996, 0.4854], ["N", 0.763, 0.9724, 0.9542], ["Zr", 0.9439, 0.0441, 0.9296], ["O", 0.3941, 0.8164, 0.4932], ["Zr", 0.6505, 0.8156, 0.6252], ["O", 0.6016, 0.6151, 0.4794], ["O", 0.4707, 0.9553, 0.8842], ["O", 0.1041, 0.2334, 0.6757], ["Zr", 0.599, 0.5632, 0.5451], ["N", 0.5591, 0.6736, 0.6595], ["Zr", 0.346, 0.399, 0.5507], ["O", 0.7558, 0.5292, 0.7169], ["O", 0.0741, 0.0086, 0.8791], ["Zr", 0.151, 0.6347, 0.7089], ["Zr", 0.056, 0.5215, 0.9223], ["Zr", 0.8898, 0.2849, 0.571], ["O", 0.0491, 0.9235, 0.6112], ["O", 0.2644, 0.5213, 0.5179], ["O", 0.1454, 0.4625, 0.6908], ["O", 0.7253, 0.4961, 0.5853], ["O", 0.6871, 0.8703, 0.8908], ["O", 0.3081, 0.0867, 0.9365], ["Zr", 0.5742, 0.7291, 0.8942], ["Zr", 0.8165, 0.7966, 0.9349], ["O", 0.7724, 0.6803, 0.8781], ["Zr", 0.6864, 0.5292, 0.6555], ["O", 0.294, 0.2595, 0.5109], ["O", 0.7664, 0.4594, 0.9363], ["O", 0.1625, 0.3909, 0.872], ["O", 0.892, 0.4854, 0.7992], ["Zr", 0.3248, 0.3531, 0.8348], ["O", 0.4319, 0.7245, 0.9384], ["O", 0.2215, 0.1697, 0.8561], ["O", 0.4644, 0.0272, 0.5176], ["O", 0.8898, 0.2181, 0.9538], ["O", 0.9649, 0.8867, 0.9644], ["N", 0.665, 0.6933, 0.9616], ["O", 0.7782, 0.779, 0.7589], ["O", 0.2785, 0.9909, 0.5772], ["O", 0.4715, 0.4033, 0.795], ["O", 0.0051, 0.6849, 0.5896], ["Zr", 0.4134, 0.8715, 0.5513], ["O", 0.0778, 0.588, 0.7692], ["O", 0.6751, 0.5414, 0.8006], ["O", 0.6554, 0.9235, 0.6789], ["O", 0.6434, 0.1461, 0.4924], ["O", 0.337, 0.3365, 0.9731], ["O", 0.9456, 0.4767, 0.8753], ["O", 0.008, 0.545, 0.5215], ["O", 0.3799, 0.2977, 0.8898], ["Zr", 0.8809, 0.5806, 0.567], ["O", 0.7666, 0.6687, 0.5285], ["Zr", 0.6251, 0.4243, 0.7532], ["O", 0.3257, 0.6241, 0.6795], ["Zr", 0.4903, 0.5824, 0.8172], ["Zr", 0.6276, 0.0419, 0.9083], ["Zr", 0.2953, 0.6641, 0.8936], ["O", 0.327, 0.314, 0.6727], ["N", 0.1736, 0.9735, 0.6886], ["Zr", 0.2953, 0.9991, 0.88], ["Zr", 0.7688, 0.5056, 0.8576], ["O", 0.5686, 0.159, 0.6639], ["O", 0.759, 0.1434, 0.58], ["O", 0.2524, 0.7658, 0.7393], ["O", 0.7894, 0.1204, 0.8892], ["O", 0.94, 0.2055, 0.8233], ["O", 0.2424, 0.2808, 0.5906], ["O", 0.3536, 0.1158, 0.7273], ["N", 0.0979, 0.1269, 0.964], ["Zr", 0.4767, 0.316, 0.643], ["N", 0.8518, 0.3499, 0.5074], ["Zr", 0.022, 0.0717, 0.6924], ["O", 0.7013, 0.2807, 0.7711], ["O", 0.832, 0.1157, 0.7161], ["O", 0.7647, 0.3351, 0.6442]]}, "definitions": "The barrier for holes is the channel's valence edge less the insulator's, and that for electrons is the insulator's conduction edge less the channel's. By our own rule, the glass's valence edge passes over one filled level for every 20 anions, which in oxides usually puts it 0.2 to 0.7 eV under the highest, and with nitrogen can put it further. Its conduction edge passes over up to as many empty levels that are spread over fewer than ten atoms.", "run_times": ["r²SCAN and HSE06 on the channel's crystal in our DFT code (8 atoms): 46 s on 16 vCPUs (Intel Xeon).", "melt, quench and vibrations of the glass with PET-MAD, 6 runs (99 atoms): 1,173 to 2,043 s each on 4 vCPUs (AMD EPYC, Intel Xeon).", "r²SCAN relaxation of the glass in our DFT code, 6 runs (99 atoms): 108 to 392 s each on 16 vCPUs (AMD EPYC).", "levels of the glass in our DFT code, once with HSE06 and twice with dielectric-dependent PBE0, 6 runs (99 atoms): 217 to 528 s each on 16 vCPUs (AMD EPYC, Intel Xeon).", "melt and quench of the insulator on the channel with PET-MAD, 10 runs (227 atoms): 546 to 1,511 s each on 16 vCPUs (AMD EPYC, Intel Xeon).", "r²SCAN relaxation of the stack in our DFT code, 10 runs (227 atoms): 198 to 579 s each on 16 vCPUs (AMD EPYC, Intel Xeon)."]}